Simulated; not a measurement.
{"formula": "HfZr3N", "space_group": "Cm", "property": "electric field gradients and quadrupole couplings", "method": {"name": "r²SCAN", "program": "dft", "known_error": "In our tests on 74 crystals, 83 quadrupole couplings of various elements lay typically 10% from the measured ones, and within 25% four times in five, though small ones can be far off."}, "notes": ["The gradients are for atoms at rest. Vzz is the tensor's principal value of largest size. A coupling is the size of eQVzz/h, for the isotope's tabulated quadrupole moment Q (Stone, IAEA, INDC(NDS)-0833, 2021). A site's number counts its element's sites in the structure's order.", "Spin–orbit coupling is left out, which can move the gradients at and beside Hf. In our tests it moved some heavy elements' by next to nothing, and Bi's in Bi₂Se₃ by over half."], "caution": "The crystal's structure or ground state is in some doubt; see the notes after the results.", "structure": {"cell": {"a": 10.455, "b": 6.529, "c": 5.669, "beta": 90.13}, "sites": [["Hf", "2a", 0, 0, 0], ["Hf", "2a", 0.2523, 0, 0.3302], ["Zr", "2a", 0.4978, 0, 0.9737], ["Zr", "2a", 0.7463, 0, 0.3272], ["Zr", "4b", 0.2486, 0.2502, 0.8088], ["Zr", "4b", 0.4994, 0.2435, 0.4958], ["N", "2a", 0.3664, 0, 0.6534], ["N", "2a", 0.6306, 0, 0.6568]], "relaxed_in": "r²SCAN", "starting_structure": "a calculated one from the Alexandria database"}, "values": {"sites": {"Hf1": {"Vzz_1e21_V_per_m2": 5.33, "asymmetry": 0.04, "isotope": "177Hf", "quadrupole_coupling_size_MHz": 434, "highest_NQR_line_MHz": 93.0}, "Hf2": {"Vzz_1e21_V_per_m2": -20.9, "asymmetry": 0.24, "isotope": "177Hf", "quadrupole_coupling_size_MHz": 1702, "highest_NQR_line_MHz": 363}, "Zr1": {"Vzz_1e21_V_per_m2": -8.24, "asymmetry": 0.12, "isotope": "91Zr", "quadrupole_coupling_size_MHz": 35.1, "highest_NQR_line_MHz": 10.5}, "Zr2": {"Vzz_1e21_V_per_m2": -8.55, "asymmetry": 0.38, "isotope": "91Zr", "quadrupole_coupling_size_MHz": 36.4, "highest_NQR_line_MHz": 10.6}, "Zr3": {"Vzz_1e21_V_per_m2": -12.6, "asymmetry": 0.68, "isotope": "91Zr", "quadrupole_coupling_size_MHz": 53.5, "highest_NQR_line_MHz": 14.9}, "Zr4": {"Vzz_1e21_V_per_m2": -9.1, "asymmetry": 0.6, "isotope": "91Zr", "quadrupole_coupling_size_MHz": 38.7, "highest_NQR_line_MHz": 10.9}, "N1": {"Vzz_1e21_V_per_m2": -0.62, "asymmetry": 0.09, "Vzz_axis": "at 42° to its shortest bond (to Hf)", "isotope": "14N", "quadrupole_coupling_size_MHz": 0.306, "highest_NQR_line_MHz": 0.236}, "N2": {"Vzz_1e21_V_per_m2": -0.61, "asymmetry": 0.37, "Vzz_axis": "along a", "isotope": "14N", "quadrupole_coupling_size_MHz": 0.301, "highest_NQR_line_MHz": 0.254}}}, "ground_state": {"method": "r²SCAN", "program": "dft", "energy_above_hull_meV_per_atom": 45, "magnetic_order": "none"}, "notes_on_the_results": {"notes": ["By Löwdin's projections, N1's p orbital along the axis of Vzz holds 1.41 electrons, and the two across it 1.39 each on average; N2's p orbital along the axis of Vzz holds 1.41 electrons, and the two across it 1.39 each on average. These counts move charge from anions to cations, so they compare only between sites with like neighbours, and to about 0.03 electron. In our tests an imbalance of under 0.2 electron followed the gradient poorly.", "At Hf1, Hf2, Zr1, Zr2, Zr3 and Zr4, a coarser mesh of k-points may change the gradient by up to a quarter, or by 0.04 × 10²¹ V/m² where it is small.", "The remaining notes are on the crystal's structure and ground state.", "Another structure of this formula, one from Alexandria in space group Pmn2_1, lies 28 meV per atom below the crystal."]}, "run_times": {"this_property": ["r²SCAN single point with electric field gradients, 2 runs (10 atoms): 44 s (960 k-points) and 73 s (2,048 k-points) on 16 vCPUs (AMD EPYC).", "r²SCAN single point (10 atoms, 480 k-points): 33 s on 16 vCPUs (AMD EPYC).", "Together these used 40 vCPU-minutes."]}}